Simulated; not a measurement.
{"formula": "PbSe6Br2", "space_group": "C2/m", "property": "one free layer's structure and bands, and the energy to peel it off the crystal", "method": {"name": "r²SCAN+rVV10, with HSE06 for the gap that is marked so", "program": "dft", "known_error": "In our tests its exfoliation energies lay within the wide scatter of measurements for three crystals and 35% under the one measurement for a fourth, the gaps of 11 monolayers were on average a fifth narrower than tunnelling spectra give on a substrate (which itself narrows them), and the ionisation energies of three dichalcogenides were within 0.15 eV of the usual values on a substrate, so that with the narrow gaps their affinities came out 0.4 to 0.6 eV too large, while wide-gap BN's ionisation energy was 1.5 eV too small. Those tests were all without HSE06."}, "notes": ["Here k is in the reciprocal vectors of the layer's cell.", "The layer's other figures leave out spin–orbit coupling.", "The shortest contact between the crystal's layers is Se–Br.", "The layer was relaxed with about 14 Å of vacuum between its images, keeping its symmetry, and wasn't tested for distortions or unstable vibrations. Its cell is converged to about 0.3% by its stress, with any steps made between relaxations in fixed cells.", "The space group and the ground state are the bulk crystal's, as are the sizes of the errors in the later notes, though their warnings about the method hold for the layer too."], "caution": "Some of these results are doubtful; see the notes after them.", "values": {"exfoliation_energy_meV_per_Å2": 18.2, "exfoliation_energy_meV_per_atom": 82, "layer_band_gap_eV": 1.52, "layer_gap_is_direct": false, "layer_least_direct_gap_eV": 1.8, "layer_valence_top_at": "k = (0.5, −0.5)", "layer_conduction_bottom_at": "a point near k = (0.23, 0.29)", "layer_band_gap_hse06_eV": 2.1, "layer_band_gap_with_spin_orbit_eV": 1.48, "layer_ionisation_energy_eV": 5.87, "layer_electron_affinity_eV": 4.34, "layer_magnetic_order": "none", "layer_thickness_between_outermost_nuclei_Å": 4.15, "layer_strain_when_freed_percent": {"least": -3.4, "greatest": 3.2}, "layer_spacing_in_the_crystal_Å": 6.73, "shortest_contact_between_layers_Å": 3.61}, "structure": {"free_layer": {"layer_group_in_its_standard_setting": "p112/m", "cell": {"a": 4.315, "b": 9.539, "gamma": 98.75}, "columns": ["element", "x", "y", "height_Å"], "atoms": [["Pb", 0.0, 0.0, 0.0], ["Se", 0.4633, 0.3736, -1.879], ["Se", 0.5367, 0.6264, -1.879], ["Se", 0.1301, 0.3334, 0.0], ["Se", 0.8699, 0.6666, 0.0], ["Se", 0.4633, 0.3736, 1.879], ["Se", 0.5367, 0.6264, 1.879], ["Br", 0.5, 0.0, -2.077], ["Br", 0.5, 0.0, 2.077]], "relaxed_in": "r²SCAN+rVV10"}, "bulk_crystal": {"cell": {"a": 9.717, "b": 13.461, "c": 4.314, "beta": 103.29}, "sites": [["Pb", "2a", 0, 0, 0], ["Se", "4i", 0.3297, 0, 0.193], ["Se", "8j", 0.1247, 0.3589, 0.0958], ["Br", "4h", 0, 0.1545, 0.5]], "relaxed_in": "r²SCAN+rVV10", "starting_structure": "a calculated one, made by putting other elements into a structure from the Materials Project or the Crystallography Open Database and relaxing it with the learned potential PET-OMat"}}, "ground_state": {"method": "r²SCAN+rVV10", "program": "dft", "energy_above_hull_meV_per_atom": 64, "magnetic_order": "none"}, "notes_on_the_results": {"notes": ["Where the edges lie is less sure than the gap, since other valleys may come close.", "In HSE06, by the DFT code, at the same positions and without spin–orbit coupling, the layer's gap is 2.10 eV, indirect by 0.31 eV. The crystal's gap in HSE06 is 1.97 eV.", "In the DFT code's r²SCAN+rVV10, the layer's gap is 1.48 eV with spin–orbit coupling and 1.52 eV without.", "The remaining notes are on the crystal's structure and ground state.", "The crystal's relaxation began in space group P-1 with 9 atoms in the primitive cell, and ended within 0.03 Å of the higher symmetry of space group C2/m.", "Spin–orbit coupling narrows the gap in r²SCAN+rVV10 little, if at all. In our tests on such compounds of Pb, Bi or Po, that gap was typically 20 to 30% narrower than HSE06's, which may itself be too wide."]}, "run_times": {"this_property": ["r²SCAN+rVV10 single point, 9 runs (9 atoms): from 14 s (72 k-points) to 30 s (18 k-points, cell with vacuum) on 4 vCPUs (Intel Xeon), summing to 3.3 min.", "r²SCAN+rVV10 relaxation in a fixed cell, 7 runs (9 atoms, 18 k-points, cell with vacuum): from 8 s (4 steps) to 24 s (6 steps) on 16 vCPUs (Intel Xeon), summing to 94 s.", "r²SCAN+rVV10 single point with band energies, 5 runs (9 atoms): from 12 s (18 k-points, bands at 17 k-points, cell with vacuum) to 24 s (12 k-points, bands at 44 k-points) on 16 vCPUs (Intel Xeon), summing to 85 s.", "r²SCAN+rVV10 single point with band energies (9 atoms, 12 k-points, bands at 17 k-points): 40 s on 4 vCPUs (Intel Xeon).", "HSE06 single point with band energies (9 atoms, 12 k-points, bands at 3 k-points): 28 s on 32 vCPUs (Intel Xeon).", "HSE06 single point with band energies (9 atoms, 63 k-points, bands at 9 k-points): 48 s on 16 vCPUs (Intel Xeon).", "r²SCAN+rVV10+SOC single point with band energies (9 atoms, 10 k-points, bands at 15 k-points, cell with vacuum): 21 s on 16 vCPUs (Intel Xeon).", "Together these used 97 vCPU-minutes."]}}